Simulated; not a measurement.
{"formula": "GdNiO2", "space_group": "C2/m", "property": "a calculation that gave no result", "of": {"calculation": "the electrons' response", "settings": {"functional": "hse06"}}, "method": {"name": "the electrons' response in HSE06, for the crystal as relaxed in r²SCAN+U (U = 2.4 eV on Ni)", "program": "dft"}, "notes": ["The remaining notes are on the crystal's structure and ground state.", "In our tests on oxides, the gap in r²SCAN with a U missed measured ones by 0.5 eV on average, and was about as often too wide as too narrow.", "r²SCAN+U can choose the wrong magnetic order, or give one to a crystal that really has none."], "caution": "The crystal's structure or ground state is in some doubt; see the notes after the results.", "structure": {"cell": {"a": 6.244, "b": 3.644, "c": 5.928, "beta": 107.68}, "sites": [["Gd", "2a", 0, 0, 0], ["Ni", "2d", 0, 0.5, 0.5], ["O", "4i", 0.386, 0, 0.1801]], "relaxed_in": "r²SCAN+U (U = 2.4 eV on Ni)", "starting_structure": "a calculated one from the Alexandria database"}, "ground_state": {"method": "r²SCAN+U", "program": "dft", "energy_above_hull_meV_per_atom": 296, "magnetic_order": "antiferromagnetic"}, "notes_on_the_results": {"notes": ["The electrons, or their response, did not reach self-consistency.", "The remaining notes are on the crystal's structure and ground state.", "The lowest calculated mixture of competing phases rests on the fitted energy of Ni, with which that metal's compounds are usually off by 0.1 eV for each of its atoms, and seldom by over 0.3. Alloys and other metal-rich compounds of Ni are left out in r²SCAN+U, and one of them might lower the mixture.", "In rougher runs, whose k-points may differ, another magnetic order has nearly the lowest one's energy, and a gap in r²SCAN+U that is about 0.4 eV narrower."]}, "run_times": {"this_calculation": ["HSE06 single point (16 atoms, 20 k-points, spin-polarised): 5.4 min on 16 vCPUs (Intel Xeon).", "HSE06 DFPT permittivity and Born charges with their ground state, with its SCF unconverged (16 atoms, 20 k-points, spin-polarised): 56 s on 16 vCPUs (AMD EPYC).", "HSE06 DFPT permittivity and Born charges with their ground state, stopped by an error (16 atoms, 20 k-points, spin-polarised): 14 min on 16 vCPUs (Intel Xeon).", "Together these used 5.3 vCPU-hours."]}}